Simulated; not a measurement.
{"guest": "S", "face": "NiSi(010)", "about": "S in place of Ni, from the face inwards. That bears on whether it gathers at the face of a growing film of NiSi, or is buried in it. The face was cut from the crystal with a = 5.16, b = 3.36, c = 5.60 Å, with Ni and Si outermost.", "method": "Plane-wave PAW DFT in VASP 6.6.1, with its usual datasets at 450 eV. rev-vdW-DF2 made the structures, from the proposals of the learned potential PET-MAD. RPBE, BEEF-vdW and r²SCAN+rVV10 are single points on those, with all lengths scaled to each one's own lattice. The face is an ideal one, in a small cell with no other defect, and energies are electronic unless they say otherwise. The slab is Ni28Si28, 10.0 Å thick with its lowest 16 atoms held, in a cell of 0.58 nm² by 23.6 Å. Its k-mesh is 3×3 for structures and 5×5 for energies, which are extrapolated from a Gaussian smearing of 0.2 eV, and have a dipole correction. The slab's runs have no spin, and each state was tested for a magnet from one start in rev-vdW-DF2. Against rev-vdW-DF2's, lengths are +1.0% in RPBE, +0.5% in BEEF-vdW, -0.8% in r²SCAN+rVV10. The guest is counted from H2S less H2, in the gas, and the atom that it replaces from ferromagnetic solid Ni, which needn't be in equilibrium with this compound.", "search": "One Ni atom was replaced in each of 4 of its planes. At each site, PET-MAD relaxed 32 starts up to 1.5 Å off the site, and DFT the lowest one or two that stayed within 2.4 Å of it and left the other atoms on theirs. Any structure in which whole planes of the film had slid was set aside, even if lower, since these values are for the unfaulted film. The guest may be lower between the atoms, on top of the face, or where a neighbour has filled the site, none of which is sought here, and nor is any barrier.", "known_errors": ["Our check against measurements, mostly quoted ones, had only lone atoms in pure metals, with no halogen and only two on a lattice site. It added the interstitials' zero-point energies. For the deepest H's energy against the enthalpy of solution in the bulk, in 14 cases (H), rev-vdW-DF2 was off by a mean 0.11 eV (24% of their mean size), and by 21% in the changes between them, which met our mark. The first figure is 42% in RPBE, 52% in BEEF-vdW and 23% in r²SCAN+rVV10. For the face's state against the deepest, beside the enthalpy of segregation, in 15 cases (C, S, Si and H), rev-vdW-DF2 was off by a mean 0.29 eV (23% of their mean size), and by 56% in the changes between them, which missed our mark. The first figure is 25% in RPBE, 25% in BEEF-vdW and 30% in r²SCAN+rVV10. Those on a lattice site were off by 0.70 eV (50%) and 0.75 eV (79%), against measurements that we had marked beforehand as weak.", "In random samples, the differences between a case's states and tops moved by a mean 0.01 eV (1% of their mean size) and at most 0.10 eV, in 174 cases, with two more k-points each way in rev-vdW-DF2. Lone atoms' formation energies then moved by a mean 0.01 eV (1% of their mean size) and at most 0.14 eV, in 171 cases. The Bader charges' grid wasn't tested.", "Our DFT code, a second code with its own datasets, differed on the energies between states and tops by a mean 0.02 eV (1% of their mean size) and at most 0.14 eV, in 122 cases, and in r²SCAN+rVV10 by a mean 0.02 eV (1% of their mean size) and at most 0.15 eV, in 122 cases. It didn't repeat the formation energies.", "On lattice sites, a larger slab moved those differences in rev-vdW-DF2 by a mean 0.11 eV (13% of their mean size) and at most 0.53 eV, in 18 cases, and the formation energies by a mean 0.09 eV (5% of their mean size) and at most 0.59 eV, in 20 cases.", "Between the atoms, a larger slab moved those differences in rev-vdW-DF2 by a mean 0.08 eV (4% of their mean size) and at most 0.37 eV, in 9 cases, and the formation energies by a mean 0.05 eV (4% of their mean size) and at most 0.20 eV, in 9 cases.", "With three times the starts, on the same potential, 1 of 119 states and 1 of 15 tops were new or over 0.05 eV lower."], "sites": [{"site_under_the_outermost_atoms_Å": 0.1, "the_guest_lies": "beside or over the vacancy, rather than in it", "formation_energy_eV": {"rev-vdW-DF2": -0.5, "RPBE": -0.02, "BEEF-vdW": -0.34, "r²SCAN+rVV10": -0.51, "range": "0.49 eV, 143% of their mean size", "signs": "too near zero to tell"}, "energy_over_that_at_5.0_Å_eV": {"rev-vdW-DF2": -3.58, "RPBE": -3.64, "BEEF-vdW": -3.68, "r²SCAN+rVV10": -4.06, "range": "0.48 eV, 13% of their mean size", "signs": "agree"}, "in_rev-vdW-DF2": {"move_off_the_site_Å": 2.02, "height_over_the_clean_face's_outermost_atoms_Å": 0.84, "nearest_neighbours_Å": {"Si": [2.2, 2.21], "Ni": [2.49]}, "bader_charge_e": -1.09, "largest_move_of_a_film_atom_Å": 0.56, "it_and_its_neighbours_Å": "S 0.00 0.00 0.84; Si -1.95 0.52 -0.02; Si 1.54 1.45 0.18; Ni -0.27 0.20 -1.63"}}, {"site_under_the_outermost_atoms_Å": 1.6, "the_guest_lies": "in the site", "formation_energy_eV": {"rev-vdW-DF2": 2.4, "RPBE": 2.97, "BEEF-vdW": 2.61, "r²SCAN+rVV10": 2.8, "range": "0.57 eV, 21% of their mean size", "signs": "agree"}, "energy_over_that_at_5.0_Å_eV": {"rev-vdW-DF2": -0.69, "RPBE": -0.65, "BEEF-vdW": -0.73, "r²SCAN+rVV10": -0.75, "range": "0.10 eV, 14% of their mean size", "signs": "agree"}, "in_rev-vdW-DF2": {"move_off_the_site_Å": 0.78, "height_over_the_clean_face's_outermost_atoms_Å": -1.12, "nearest_neighbours_Å": {"Ni": [2.26], "Si": [2.26, 2.44, 2.44, 2.48]}, "bader_charge_e": -1.09, "largest_move_of_a_film_atom_Å": 0.76, "it_and_its_neighbours_Å": "S 0.00 0.00 -1.12; Ni -1.29 -1.79 -1.62; Si 0.48 -1.28 0.68; Si -2.32 0.62 -1.52; Si 2.38 -0.35 -1.49; Si 0.24 -1.06 -3.35"}}, {"site_under_the_outermost_atoms_Å": 3.3, "the_guest_lies": "in the site", "formation_energy_eV": {"rev-vdW-DF2": 2.85, "RPBE": 3.4, "BEEF-vdW": 3.13, "r²SCAN+rVV10": 3.27, "range": "0.55 eV, 17% of their mean size", "signs": "agree"}, "energy_over_that_at_5.0_Å_eV": {"rev-vdW-DF2": -0.23, "RPBE": -0.22, "BEEF-vdW": -0.21, "r²SCAN+rVV10": -0.28, "range": "0.07 eV, 30% of their mean size", "signs": "agree"}, "in_rev-vdW-DF2": {"move_off_the_site_Å": 0.69, "height_over_the_clean_face's_outermost_atoms_Å": -3.16, "nearest_neighbours_Å": {"Ni": [2.21], "Si": [2.24, 2.25, 2.31, 2.7]}, "bader_charge_e": -1.29, "largest_move_of_a_film_atom_Å": 0.42, "it_and_its_neighbours_Å": "S 0.00 0.00 -3.16; Ni 1.14 1.89 -3.26; Si -0.49 1.04 -5.08; Si -0.52 1.11 -1.27; Si 2.18 -0.76 -3.21; Si -2.69 0.22 -3.21"}}, {"site_under_the_outermost_atoms_Å": 5.0, "the_guest_lies": "in the site", "formation_energy_eV": {"rev-vdW-DF2": 3.08, "RPBE": 3.62, "BEEF-vdW": 3.34, "r²SCAN+rVV10": 3.55, "range": "0.54 eV, 16% of their mean size", "signs": "agree"}, "in_rev-vdW-DF2": {"move_off_the_site_Å": 0.6, "height_over_the_clean_face's_outermost_atoms_Å": -4.9, "nearest_neighbours_Å": {"Si": [2.25, 2.25, 2.39, 2.55], "Ni": [2.25]}, "bader_charge_e": -1.23, "largest_move_of_a_film_atom_Å": 0.35, "it_and_its_neighbours_Å": "S 0.00 0.00 -4.90; Si 0.37 -1.12 -6.81; Si 0.38 -1.13 -2.99; Ni -1.28 -1.85 -4.90; Si -2.33 0.53 -4.89; Si 2.53 -0.33 -4.89"}}], "doubts": ["Some of these results are doubtful; see the notes after them."], "notes_on_the_results": {"doubts": ["The state at 0.1 Å isn't the lowest that was found. A structure with the guest over 2.4 Å from the site lies 0.30 eV lower, in rev-vdW-DF2 on the structures' mesh, and such structures weren't sought for themselves.", "The state at 1.6 Å isn't the lowest that was found. A structure with the guest over 2.4 Å from the site lies 2.66 eV lower, in rev-vdW-DF2 on the structures' mesh, and such structures weren't sought for themselves."]}, "run_times": ["rev-vdW-DF2 single points on a crystal at several volumes in VASP, 2 runs (1 to 8 atoms): 356 to 1,259 s each on 16 vCPUs (AMD EPYC).", "RPBE single points on a crystal at several volumes in VASP, 2 runs (1 to 8 atoms): 41 to 200 s each on 16 vCPUs (AMD EPYC).", "BEEF-vdW single points on a crystal at several volumes in VASP, 2 runs (1 to 8 atoms): 380 to 592 s each on 16 vCPUs (AMD EPYC).", "r²SCAN+rVV10 single points on a crystal at several volumes in VASP, 2 runs (1 to 8 atoms): 106 to 719 s each on 16 vCPUs (AMD EPYC).", "a search with the learned potential PET-MAD, 5 runs (56 atoms): 50 to 96 s each on 16 vCPUs (AMD EPYC).", "rev-vdW-DF2 relaxation of a slab in VASP, with the learned potential PET-MAD choosing the steps, 10 runs (56 atoms): 317 to 747 s each on 16 vCPUs (AMD EPYC, Intel Xeon).", "rev-vdW-DF2 single point on a slab in VASP, with Bader's charges by critic2, 6 runs (56 atoms): 396 to 847 s each on 16 vCPUs (AMD EPYC).", "RPBE, BEEF-vdW and r²SCAN+rVV10 single points on a slab in VASP, 5 runs (56 atoms): 1,613 to 2,401 s each on 16 vCPUs (AMD EPYC, Intel Xeon).", "rev-vdW-DF2 test for spin in VASP, 5 runs (56 atoms): 918 to 1,615 s each on 16 vCPUs (AMD EPYC, Intel Xeon).", "rev-vdW-DF2 relaxation of a molecule, and its single points in four functionals, in VASP, 2 runs (2 to 3 atoms): 132 to 206 s each on 16 vCPUs (AMD EPYC)."]}